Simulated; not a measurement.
{"formula": "Mg2GeO4", "space_group": "Fddd", "property": "band gap under pressure", "method": {"name": "r²SCAN, from cells of slightly less and more volume with the shape and atoms relaxed, at 0 K", "program": "dft", "known_error": "In our tests of r²SCAN on nine mostly stiff crystals without moments, the gap's dE/d ln V was on average 1.0 eV from the measured one and its dE/dP 7 meV per GPa, though a soft crystal's error per GPa can be many times that."}, "notes": ["The remaining notes are on the crystal's structure and ground state.", "The gap in r²SCAN is typically 20 to 30% too narrow, by our tests."], "values": {"gap_slope_with_pressure_meV_per_GPa": 30.4, "gap_slope_with_log_volume_eV": -3.62, "least_direct_gap_slope_with_log_volume_eV": -3.17, "hydrostatic_bulk_modulus_GPa": 119}, "measured": ["Measured on Mg2GeO4 (phase not stated): bulk modulus 179 GPa.", "Measured on Mg2GeO4 (Pnma): bulk modulus 120 GPa (Brillouin spectroscopy)."], "structure": {"origin_choice": 2, "cell": {"a": 5.995, "b": 9.602, "c": 10.804}, "sites": [["Mg", "16f", 0.125, 0.4314, 0.125], ["Ge", "8a", 0.125, 0.125, 0.125], ["O", "32h", 0.0343, 0.2529, 0.4572]], "relaxed_in": "r²SCAN", "starting_structure": "a calculated one from the Alexandria database"}, "ground_state": {"method": "r²SCAN", "program": "dft", "energy_above_hull_meV_per_atom": 127, "band_gap_eV": 3.95, "magnetic_order": "none"}, "notes_on_the_results": {"notes": ["With 2% less and more volume (steps of 0.02 in ln V), and the shape and atoms relaxed, the pressure changes by +2.51 and −2.25 GPa, which is a bulk modulus of 119 GPa. Each 1% of volume changes a by 0.49%, b by 0.30% and c by 0.20%.", "The r²SCAN gap changes by +73 meV when squeezed and by −72 meV when stretched, so dE/d ln V is −3.62 eV and dE/dP is 30.4 meV per GPa.", "The least direct gap changes by +64 meV when squeezed and by −62 meV when stretched, so its dE/d ln V is −3.17 eV and its dE/dP is 26.6 meV per GPa.", "The remaining notes are on the crystal's structure and ground state.", "The crystal lies 127 meV per atom above another structure of this formula, a measured one (COD 9010486) in space group Fd-3m."]}, "run_times": {"this_property": ["r²SCAN relaxation in a fixed cell, 8 runs (14 atoms, 240 k-points): from 4 s (1 step) to 22 s (4 steps) on 16 vCPUs, summing to 68 s.", "r²SCAN single point with band energies, 3 runs (14 atoms, 4×4×4 k-mesh, bands at 53 k-points): 10 to 11 s each on 4 vCPUs (Intel Xeon), summing to 32 s.", "Together these used 20 vCPU-minutes."]}}